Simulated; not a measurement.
{"formula": "Bi2GeO5", "space_group": "Cmc2_1", "property": "phonon spectrum", "method": {"name": "harmonic phonons by finite displacements in r²SCAN", "program": "The DFT code for the forces and phonopy 4.13 for the interpolation, with our own scripts for the force constants and sums", "known_error": "In our tests of r²SCAN on insulators without moments, the highest optical frequency at Γ, without any longitudinal shift, was typically 1.3% from the measured one (91 crystals) and the entropy at 298 K 1.2% (62), with nine in ten within about 6 and 4%, but one soft polar mode was 30% too low."}, "notes": ["The force constants are from frozen waves at 6 distinct wavevectors, on a superlattice that is at least 10 Å across.", "The LO–TO splitting is from Born charges and ε∞ found by perturbation theory with r²SCAN.", "The optical frequencies at Γ are without the shift of the longitudinal modes.", "The sums over the modes are given whether or not the crystal survives to each temperature, and leave out anharmonicity and thermal expansion.", "An instability between the calculated wavevectors could be missed, as could a weak one to a uniform strain.", "The Debye temperature is that of a Debye spectrum with the same mean frequency, and can lie far from the usual one, which rests on the sound waves.", "The dispersion's lines are in the reciprocal axes of the conventional cell, and run from Γ up to the wave that doubles the primitive cell. A point with * is interpolated, which is least sure for the lowest branches, and can make a real mode imaginary. At ζ = 0 the longitudinal modes have their shift for that direction.", "Wavevectors q are in the reciprocal axes of the conventional cell.", "The vibrations are calculated without spin–orbit coupling, which can shift them with such heavy atoms.", "The remaining notes are on the crystal's structure and ground state.", "With spin–orbit coupling a gap in r²SCAN is usually too narrow, so it needn't be nearer the real one than the gap without."], "caution": "The crystal's structure or ground state is in some doubt; see the notes after the results.", "values": {"has_imaginary_modes": false, "highest_frequency_cm-1": 864, "optical_frequencies_at_gamma_cm-1": [57, 59, 72, 72, 91, 97, 100, 109, 112, 116, 133, 138, 157, 162, 164, 164, 211, 218, 238, 257, 262, 263, 270, 284, 290, 305, 328, 339, 351, 365, 373, 384, 426, 442, 446, 460, 520, 551, 561, 718, 758, 760, 781, 782, 855], "highest_longitudinal_frequency_at_gamma_cm-1": 861, "frequencies_at_zone_boundary_cm-1": {"q = (1, 0, 0)": [26, 31, 64, 64, 71, 77, 81, 86, 89, 99, 104, 110, 120, 129, 161, 164, 167, 171, 171, 201, 223, 233, 248, 261, 262, 270, 276, 303, 318, 340, 347, 359, 370, 375, 378, 427, 442, 454, 462, 549, 565, 577, 716, 759, 760, 782, 841, 855], "q = (0, 0, 1/2)": [33, 33, 56, 56, 81, 81, 92, 92, 109, 109, 127, 127, 131, 131, 137, 137, 143, 143, 189, 189, 239, 239, 254, 254, 270, 270, 317, 317, 349, 349, 369, 369, 399, 399, 423, 423, 435, 435, 526, 526, 535, 535, 732, 732, 765, 765, 843, 843], "q = (1/2, 1/2, 0)": [40, 48, 58, 59, 75, 84, 88, 92, 98, 104, 106, 112, 117, 129, 137, 145, 148, 164, 175, 195, 240, 244, 255, 271, 288, 299, 303, 322, 324, 325, 349, 361, 379, 398, 400, 432, 453, 454, 466, 495, 561, 564, 736, 758, 760, 778, 785, 863], "q = (1, 0, 1/2)": [48, 48, 56, 56, 83, 83, 95, 95, 102, 102, 103, 103, 133, 133, 135, 135, 157, 157, 186, 186, 231, 231, 266, 266, 295, 295, 311, 311, 330, 330, 370, 370, 400, 400, 413, 413, 449, 449, 504, 504, 545, 545, 728, 728, 772, 772, 842, 842], "q = (1/2, 1/2, 1/2)": [50, 50, 51, 51, 76, 76, 81, 81, 98, 98, 109, 109, 141, 141, 148, 148, 159, 159, 191, 191, 253, 253, 258, 258, 299, 299, 307, 307, 363, 363, 366, 366, 421, 421, 434, 434, 443, 443, 505, 505, 514, 514, 732, 732, 765, 765, 840, 840]}, "dispersion_cm-1": {"(ζ, 0, 0)": {"ζ = 0": [0, 0, 0, 57, 59, 72, 73, 91, 97, 109, 112, 116, 122, 138, 157, 162, 163, 164, 168, 211, 218, 238, 257, 263, 263, 270, 284, 290, 305, 339, 351, 365, 367, 373, 384, 426, 446, 453, 460, 551, 561, 577, 718, 758, 760, 782, 841, 855], "ζ = 1/2*": [22, 22, 41, 59, 64, 69, 78, 90, 96, 102, 111, 115, 122, 133, 159, 162, 164, 167, 170, 207, 221, 235, 253, 260, 262, 270, 280, 295, 321, 328, 356, 360, 368, 374, 381, 426, 444, 453, 461, 549, 564, 577, 717, 758, 760, 782, 841, 855], "ζ = 1": [26, 31, 64, 64, 71, 77, 81, 86, 89, 99, 104, 110, 120, 129, 161, 164, 167, 171, 171, 201, 223, 233, 248, 261, 262, 270, 276, 303, 318, 340, 347, 359, 370, 375, 378, 427, 442, 454, 462, 549, 565, 577, 716, 759, 760, 782, 841, 855]}, "(0, ζ, 0)": {"ζ = 0": [0, 0, 0, 57, 72, 73, 90, 91, 97, 100, 109, 112, 126, 133, 138, 157, 162, 163, 164, 211, 218, 238, 257, 262, 270, 283, 290, 305, 328, 339, 350, 365, 368, 373, 384, 442, 443, 460, 498, 520, 554, 561, 758, 760, 766, 781, 782, 861], "ζ = 1/2*": [36, 51, 57, 62, 81, 83, 83, 93, 99, 102, 106, 110, 120, 129, 137, 145, 149, 165, 174, 195, 236, 251, 255, 269, 284, 303, 305, 318, 323, 328, 352, 358, 380, 397, 401, 433, 452, 455, 464, 496, 562, 562, 736, 757, 760, 779, 785, 863], "ζ = 1": [26, 31, 64, 64, 71, 77, 81, 86, 89, 99, 104, 110, 120, 129, 161, 164, 167, 171, 171, 201, 223, 233, 248, 261, 262, 270, 276, 303, 318, 340, 347, 359, 370, 375, 378, 427, 442, 454, 462, 549, 565, 577, 716, 759, 760, 782, 841, 855]}, "(0, 0, ζ)": {"ζ = 0": [0, 0, 0, 57, 59, 73, 91, 91, 100, 101, 109, 112, 116, 133, 139, 162, 163, 164, 173, 218, 219, 253, 257, 262, 263, 270, 284, 290, 328, 339, 351, 353, 372, 384, 426, 442, 446, 460, 497, 520, 551, 561, 718, 758, 780, 781, 801, 855], "ζ = 1/4*": [21, 34, 51, 53, 76, 77, 91, 93, 104, 106, 113, 114, 121, 129, 142, 149, 155, 156, 170, 209, 224, 257, 257, 259, 261, 282, 300, 304, 330, 345, 356, 356, 377, 399, 420, 439, 445, 449, 506, 519, 544, 555, 721, 755, 760, 775, 824, 852], "ζ = 1/2": [33, 33, 56, 56, 81, 81, 92, 92, 109, 109, 127, 127, 131, 131, 137, 137, 143, 143, 189, 189, 239, 239, 254, 254, 270, 270, 317, 317, 349, 349, 369, 369, 399, 399, 423, 423, 435, 435, 526, 526, 535, 535, 732, 732, 765, 765, 843, 843]}}, "density_of_states": {"bin_width_cm-1": 50, "percent_of_modes": [4, 14, 14, 8, 5, 9, 8, 7, 8, 4, 4, 2, 0, 0, 3, 5, 2, 2]}, "mean_frequency_cm-1": 314, "mean_frequency_by_element_cm-1": {"Bi": 105, "Ge": 290, "O": 403}, "debye_temperature_of_the_mean_frequency_K": 603, "widest_gap_cm-1": 139, "branch_groups": [{"branches": 42, "range_cm-1": [0, 577], "kinetic_energy_percent": {"O": 59, "Bi": 29, "Ge": 13}}, {"branches": 6, "range_cm-1": [716, 864], "kinetic_energy_percent": {"O": 88, "Ge": 12}}], "zero_point_energy_meV_per_atom": 58.4, "vibrational_free_energy_meV_per_atom": {"50 K": 58, "100 K": 55, "200 K": 41, "298 K": 19, "600 K": -85, "1000 K": -280}, "vibrational_entropy_J_per_K_mol_atoms": {"50 K": 3.1, "100 K": 8.4, "200 K": 17.8, "298 K": 25.1, "600 K": 40.4, "1000 K": 52.6}, "isochoric_heat_capacity_J_per_K_mol_atoms": {"50 K": 5.3, "100 K": 10.4, "200 K": 16.7, "298 K": 19.9, "600 K": 23.3, "1000 K": 24.3}, "isochoric_specific_heat_at_298_K_J_per_g_K": 0.279, "mean_on_site_force_constant_N_per_m": {"Bi": 197, "Ge": 546, "O": 197}, "rms_displacement_along_one_axis_at_298_K_Å": {"Bi": 0.088, "Ge": 0.074, "O": 0.108}, "rms_displacement_along_one_axis_at_0_K_Å": {"Bi": 0.032, "Ge": 0.036, "O": 0.062}, "rms_displacement_by_axis_at_298_K_Å": {"Bi": {"a": 0.09, "b": 0.087, "c": 0.087}, "Ge": {"a": 0.071, "b": 0.074, "c": 0.075}, "O": {"a": 0.114, "b": 0.107, "c": 0.103}}}, "structure": {"cell": {"a": 15.722, "b": 5.519, "c": 5.401}, "sites": [["Bi", "8b", 0.1684, 0.2193, 0], ["Ge", "4a", 0, 0.3138, 0.4578], ["O", "4a", 0, 0.4163, 0.7719], ["O", "8b", 0.0959, 0.1682, 0.4065], ["O", "8b", 0.2481, 0.0146, 0.7236]], "relaxed_in": "r²SCAN", "starting_structure": "a calculated one from the Materials Project"}, "ground_state": {"method": "r²SCAN", "program": "dft", "energy_above_hull_meV_per_atom": 9, "magnetic_order": "none"}, "notes_on_the_results": {"notes": ["The zone's boundary is listed only where a wave doubles the cell. The softest mode there has 95% of its kinetic energy on Bi, and moves the atoms mostly along b. Bi moves furthest.", "The remaining notes are on the crystal's structure and ground state.", "Learned potentials relaxed some other structures of this formula and put them higher, and DFT didn't calculate them, so one may still be lower.", "Without spin–orbit coupling, a wide gap in r²SCAN of an oxide of Bi is typically within about 10% of the measured edge of absorption."]}, "run_times": {"this_property": ["r²SCAN single point (16 atoms, 96 k-points): 26 s on 4 vCPUs (AMD EPYC).", "r²SCAN single point, 113 runs: from 7 s (16 atoms, 96 k-points) to 31 s (32 atoms, 48 k-points) on 16 vCPUs (AMD EPYC), summing to 40 min.", "r²SCAN DFPT permittivity and Born charges with their ground state (16 atoms, 36 k-points, further k-points of its own for the field's response): 16 s on 16 vCPUs (AMD EPYC).", "phonopy, phonon spectrum and thermal properties from given force constants (16 atoms): 4 s on 4 vCPUs (AMD EPYC).", "phonopy, phonon density of states from given force constants (16 atoms): 3 s on 4 vCPUs (AMD EPYC).", "phonopy, phonon dispersion from given force constants (16 atoms): 2 s on 4 vCPUs (AMD EPYC).", "Together these used 11 vCPU-hours."]}}